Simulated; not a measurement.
{"formula": "Tl2TcF6", "space_group": "P-3m1", "property": "Bader charges", "method": {"name": "r²SCAN, with Bader's analysis of the density", "program": "our DFT code", "known_error": "In our tests on over 100 crystals, our DFT code's and VASP's mean charges of an element differed by 0.01 e in the median, and by about 0.3 e at most, in perchlorates, where our DFT code's match a calculation with all the electrons."}, "notes": ["A Bader charge is not an oxidation state: in a salt it's usually smaller, and in an alloy it also counts how the atoms share the space.", "Our own script averages the atoms' charges, and gives any maximum of the density on a bond between two like atoms of a non-metal or metalloid to those atoms.", "The values leave out spin–orbit coupling.", "The remaining notes are on the crystal's structure and ground state.", "r²SCAN can choose the wrong magnetic order, or give one to a crystal that really has none."], "caution": "The crystal's structure or ground state is in some doubt; see the notes after the results.", "values": {"mean_charges_e": {"Tl": 0.92, "Tc": 2.39, "F": -0.71}, "mean_basin_volumes_Å3": {"Tl": 26.8, "Tc": 10.3, "F": 14.1}}, "structure": {"cell": {"a": 5.991, "c": 4.772}, "sites": [["Tl", "2d", "1/3", "2/3", 0.3037], ["Tc", "1a", 0, 0, 0], ["F", "6i", 0.1565, 0.8435, 0.7754]], "relaxed_in": "r²SCAN", "starting_structure": "a calculated one from the Open Quantum Materials Database"}, "ground_state": {"method": "r²SCAN", "program": "our DFT code", "energy_above_hull_meV_per_atom": 0, "magnetic_order": "antiferromagnetic"}, "notes_on_the_results": {"notes": ["The remaining notes are on the crystal's structure and ground state.", "Without a U, the gap in r²SCAN of a compound with moments on an open d shell can be several times too narrow."]}, "run_times": {"this_property": ["Our DFT code, r²SCAN single point with Bader charges (18 atoms, 192 k-points, spin-polarised): 13 s on 16 vCPUs (AMD EPYC)."]}}